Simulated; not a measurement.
{"material": "amorphous SiO₂/largely crystalline HfO₂ with an oxide layer of 75% Zr and 25% Pb", "family": "dipole layers between amorphous silica and largely crystalline hafnia", "design": {"dopant": "Zr", "codopant": "Pb", "share": 25}, "added_cations_1e14_per_cm2": {"Pb": 1.81, "Zr": 5.44}, "method": "Learned potentials made this structure. NEP89 quenched the two films, and PET-MAD relaxed them, and then, with every mass set to 25 u, melted the middle of the stack at 5000 K, held it at 3200 K for 4.5 ps, cooled it to 1400 K in 9 ps and then to 100 K, and relaxed it. r²SCAN at 500 eV (PAW, Γ point, dipole correction) then relaxed it for up to 12 steps, towards 0.12 eV/Å. Atoms tagged 0 stayed where the potentials put them, and those tagged 2 moved as one body. The undoped stacks' and crystalline oxides' values were calculated beforehand in the DFT code, with the same PAW files. A threshold shift is the vacuum step of a blank, which is the same stack with a layer of HfO₂, less this stack's.", "check_against_measurements": "This method missed its check: for six elements, differences between mean shifts were 0.32 V off, where 0.25 was allowed and predicting no change gives 0.44. That supports a large change's direction, and not its size. The other quantities are unchecked. No measured shift was compared for Pb. No measured shift was compared for Zr.", "limits": "There is no silicon channel, gate metal or fixed charge, and the layer was put at the interface by hand. The potentials have no explicit long-range electrostatics. PET-MAD's energies favour large dipoles more than r²SCAN's do, so it probably exaggerates differences between layers. The slab's free faces can set its gap. The melt's height is fixed by an assumed volume for each oxide, which the added thickness mostly repeats.", "note": "This is one small glass. Its step scatters from glass to glass by 0.6 to 1.2 V, depending on the layer, so only the mean of many is a prediction. A state's shares are as the DFT code divides it among the atoms, and another division would give other shares.", "zero_of_the_shifts": "The blank only adds HfO₂ to HfO₂, which should shift nothing, yet its vacuum step lies 0.26 ± 0.05 V from that of the stack with no layer, for an unknown cause. So the zero of these shifts is unsure by about that much, and those from the blank were mostly more negative than the measured ones. This layer's mean shift is negative from the blank and positive from the stack with no layer, so the calculation doesn't show which way it moves a threshold.", "threshold_shift_of_all_cells_V": {"mean": -0.246, "standard_error": 0.059, "cells": 128, "mean_from_the_stack_with_no_layer": 0.019}, "r2SCAN": {"vacuum_step_hafnia_less_silica_eV": -1.642, "slab_gap_eV": 3.892, "highest_filled_state_shares": {"Si": 0.0, "O": 0.92, "Hf": 0.03, "Pb": 0.02, "Zr": 0.03}, "lowest_empty_state_shares": {"Si": 0.01, "O": 0.36, "Hf": 0.18, "Pb": 0.01, "Zr": 0.45}, "threshold_shift_V": 0.791, "largest_force_left_eV_per_angstrom": 0.096, "dopants": {"Pb": {"effective_coordination_number": 2.83, "oxygen_bond_angstrom": 2.252, "share_of_its_oxygens_on_Si": 0.17, "share_of_its_oxygens_on_Hf": 0.83}, "Zr": {"effective_coordination_number": 5.51, "oxygen_bond_angstrom": 2.092, "share_of_its_oxygens_on_Si": 0.14, "share_of_its_oxygens_on_Hf": 0.79}}, "Si_O_Si_bridges": 45, "oxygens_on_one_Si": 6, "O_O_bonds": 0}, "structure_from_the_learned_potentials": {"cell_angstrom": [10.5, 10.5, 29.0], "elements": "Si O Si O O O O O O Si O O O O Si Si O Si O Si O O O O Si O Si Si O O Si O O Si Si Si O O O Si O Si O O O Si Si Si Si O O O O O O O O O O O Si Si O O Si O O Si O O O O O O O Hf Hf O O Hf O O O Hf O O Hf O Hf O O Hf O Hf O O Hf Hf O O Hf O O Hf O O O O Hf Hf Hf O O O O O Hf O Hf O O O O O O O O Hf Hf O O O Hf Hf Hf O O O O O O Hf Hf O O O Pb Zr O O Zr Zr Zr O O O O O O Pb O O Zr O O Zr", "tags": "0001010000110101000111100111100111110110010100100001100100011101111000111121211111212121212121111122121121212222111221222221121112212212122212221111111111111111111111", "positions_angstrom": [[9.522, 5.212, 6.348], [1.116, 10.161, 7.558], [8.882, 2.516, 6.341], [1.04, 10.288, 12.171], [2.77, 6.05, 5.515], [7.981, 2.834, 12.312], [8.828, 3.955, 5.564], [6.67, 3.954, 8.914], [2.35, 8.626, 5.633], [1.227, 9.735, 5.969], [0.484, 6.463, 11.962], [8.688, 5.411, 12.403], [7.623, 1.512, 6.074], [4.598, 8.29, 10.029], [9.323, 7.994, 6.288], [3.398, 4.6, 9.118], [2.025, 3.406, 5.253], [4.542, 7.228, 8.798], [2.175, 1.933, 7.304], [2.281, 0.482, 11.425], [8.519, 1.178, 10.377], [0.13, 1.315, 8.965], [2.304, 1.974, 12.097], [5.944, 7.46, 7.98], [6.15, 8.318, 6.6], [3.615, 10.082, 11.706], [9.357, 6.826, 11.917], [10.099, 7.974, 9.369], [2.485, 0.656, 9.791], [8.635, 5.38, 7.715], [1.447, 2.0, 5.846], [7.004, 9.153, 14.583], [6.088, 1.959, 10.797], [8.156, 9.476, 13.444], [9.019, 3.956, 11.721], [1.212, 2.931, 12.866], [1.71, 0.561, 5.126], [4.186, 3.212, 9.476], [3.382, 6.584, 14.443], [3.375, 7.465, 6.084], [9.518, 6.581, 5.505], [7.469, 1.477, 11.539], [7.717, 8.217, 6.18], [4.52, 5.739, 9.357], [3.365, 7.484, 7.709], [2.111, 4.739, 6.229], [1.689, 6.548, 10.854], [8.258, 4.146, 8.691], [6.875, 0.624, 7.24], [3.033, 4.495, 7.525], [9.944, 7.774, 7.794], [7.38, 0.162, 12.518], [0.454, 2.102, 14.103], [5.924, 9.937, 6.692], [8.842, 2.826, 7.939], [9.82, 9.498, 9.769], [4.935, 7.755, 5.628], [0.576, 4.932, 6.728], [10.242, 9.147, 5.599], [1.128, 7.522, 9.687], [9.285, 0.407, 9.196], [5.729, 2.669, 9.36], [5.98, 1.523, 8.232], [9.113, 7.09, 10.32], [4.024, 8.509, 11.542], [8.914, 4.226, 10.136], [1.756, 1.164, 16.019], [1.67, 0.915, 8.456], [10.326, 1.927, 5.969], [8.086, 10.448, 8.085], [0.015, 3.414, 11.903], [2.189, 5.127, 10.13], [6.668, 8.829, 18.061], [8.454, 8.775, 20.014], [1.542, 4.59, 23.87], [6.746, 7.884, 16.243], [8.548, 6.035, 22.34], [7.261, 3.745, 18.469], [2.793, 9.733, 14.284], [9.989, 7.638, 19.834], [5.109, 3.646, 16.59], [10.182, 6.267, 18.303], [6.79, 2.199, 21.864], [3.272, 2.341, 19.746], [1.536, 2.146, 23.807], [3.11, 3.641, 18.126], [3.291, 3.442, 23.446], [8.462, 6.192, 20.168], [6.792, 3.449, 23.45], [1.547, 0.963, 20.043], [5.045, 9.84, 23.866], [3.505, 7.509, 19.758], [10.289, 7.442, 21.849], [5.135, 4.822, 18.326], [10.35, 3.799, 18.236], [4.94, 9.233, 16.305], [6.848, 7.593, 19.723], [4.665, 9.837, 14.463], [6.795, 10.169, 22.053], [8.548, 9.847, 23.864], [0.07, 7.57, 16.541], [3.295, 4.913, 22.054], [3.525, 6.095, 18.34], [5.016, 10.027, 18.356], [10.292, 10.168, 22.043], [4.971, 0.932, 20.159], [3.29, 2.192, 21.859], [0.801, 9.39, 16.066], [5.046, 0.783, 22.344], [10.295, 8.696, 23.432], [1.543, 0.78, 22.332], [10.284, 2.196, 21.853], [1.537, 6.201, 16.753], [3.076, 9.098, 18.519], [4.639, 1.309, 15.12], [8.544, 2.154, 23.816], [5.046, 6.031, 22.343], [9.006, 3.963, 16.084], [3.297, 8.694, 23.437], [6.806, 7.447, 21.858], [3.299, 7.44, 21.854], [3.297, 10.165, 22.046], [5.039, 4.592, 23.874], [8.603, 7.086, 16.52], [3.42, 1.117, 17.967], [1.545, 7.399, 23.802], [1.583, 3.582, 20.065], [1.593, 5.128, 18.532], [10.477, 2.276, 19.691], [8.555, 7.403, 23.815], [6.794, 4.919, 22.061], [8.598, 1.53, 20.13], [8.543, 0.787, 22.338], [1.544, 6.026, 22.336], [3.392, 2.447, 16.378], [5.038, 2.149, 23.82], [0.004, 1.307, 17.854], [5.05, 7.4, 23.813], [8.544, 4.597, 23.871], [10.294, 4.913, 22.05], [5.028, 3.473, 19.811], [6.8, 8.697, 23.442], [10.291, 3.443, 23.442], [1.546, 9.84, 23.857], [0.364, 8.788, 18.434], [8.64, 8.086, 12.68], [6.72, 2.211, 15.96], [0.114, 2.723, 16.28], [6.294, 1.129, 17.93], [5.145, 6.224, 20.222], [0.938, 10.487, 14.253], [8.546, 5.148, 17.679], [1.528, 10.327, 17.74], [9.439, 10.104, 14.163], [2.9, 7.313, 11.617], [0.269, 7.002, 14.663], [2.014, 4.201, 13.379], [6.664, 6.224, 18.029], [5.013, 8.368, 12.825], [5.185, 6.014, 13.439], [5.113, 8.757, 19.973], [1.761, 3.76, 15.997], [1.767, 5.708, 14.725], [5.964, 6.391, 15.401], [1.589, 6.502, 20.114], [6.714, 2.154, 19.638]]}, "structure_after_r2SCAN": {"cell_angstrom": [10.5, 10.5, 29.0], "elements": "Si O Si O O O O O O Si O O O O Si Si O Si O Si O O O O Si O Si Si O O Si O O Si Si Si O O O Si O Si O O O Si Si Si Si O O O O O O O O O O O Si Si O O Si O O Si O O O O O O O Hf Hf O O Hf O O O Hf O O Hf O Hf O O Hf O Hf O O Hf Hf O O Hf O O Hf O O O O Hf Hf Hf O O O O O Hf O Hf O O O O O O O O Hf Hf O O O Hf Hf Hf O O O O O O Hf Hf O O O Pb Zr O O Zr Zr Zr O O O O O O Pb O O Zr O O Zr", "tags": "0001010000110101000111100111100111110110010100100001100100011101111000111121211111212121212121111122121121212222111221222221121112212212122212221111111111111111111111", "positions_angstrom": [[9.522, 5.212, 6.348], [1.116, 10.161, 7.558], [8.882, 2.516, 6.341], [1.219, 10.17, 12.107], [2.77, 6.05, 5.515], [8.027, 2.814, 12.316], [8.828, 3.955, 5.564], [6.67, 3.954, 8.914], [2.35, 8.626, 5.633], [1.227, 9.735, 5.969], [0.533, 6.408, 11.888], [8.755, 5.378, 12.383], [7.623, 1.512, 6.074], [4.614, 8.309, 9.984], [9.323, 7.994, 6.288], [3.42, 4.592, 9.108], [2.025, 3.406, 5.253], [4.542, 7.228, 8.798], [2.175, 1.933, 7.304], [2.416, 0.42, 11.349], [8.537, 1.199, 10.345], [0.15, 1.313, 8.99], [2.385, 1.929, 11.96], [5.944, 7.46, 7.98], [6.15, 8.318, 6.6], [3.773, 10.073, 11.674], [9.43, 6.775, 11.857], [10.13, 7.977, 9.36], [2.56, 0.574, 9.72], [8.635, 5.38, 7.715], [1.447, 2.0, 5.846], [7.214, 9.049, 14.518], [6.119, 1.954, 10.811], [8.336, 9.449, 13.385], [9.078, 3.917, 11.71], [1.307, 2.838, 12.788], [1.71, 0.561, 5.126], [4.204, 3.207, 9.479], [3.891, 6.301, 14.286], [3.375, 7.465, 6.084], [9.518, 6.581, 5.505], [7.514, 1.464, 11.531], [7.717, 8.217, 6.18], [4.537, 5.737, 9.351], [3.365, 7.484, 7.709], [2.111, 4.739, 6.229], [1.74, 6.56, 10.815], [8.258, 4.146, 8.691], [6.875, 0.624, 7.24], [3.033, 4.495, 7.525], [9.944, 7.774, 7.794], [7.505, 0.138, 12.505], [0.67, 1.955, 14.037], [5.924, 9.937, 6.692], [8.842, 2.826, 7.939], [9.82, 9.493, 9.773], [4.935, 7.755, 5.628], [0.576, 4.932, 6.728], [10.242, 9.147, 5.599], [1.171, 7.557, 9.669], [9.295, 0.397, 9.185], [5.745, 2.661, 9.369], [5.98, 1.523, 8.232], [9.152, 7.05, 10.272], [4.104, 8.483, 11.51], [8.94, 4.19, 10.13], [2.098, 0.985, 15.837], [1.67, 0.915, 8.456], [10.326, 1.927, 5.969], [8.086, 10.448, 8.085], [0.062, 3.344, 11.9], [2.214, 5.13, 10.106], [7.065, 8.541, 17.888], [8.852, 8.373, 19.841], [1.944, 4.162, 23.645], [7.076, 7.583, 16.04], [8.949, 5.608, 22.115], [7.6, 3.446, 18.305], [3.0, 9.454, 14.209], [10.398, 7.255, 19.624], [5.492, 3.34, 16.381], [10.569, 5.974, 18.035], [7.192, 1.772, 21.639], [3.668, 1.987, 19.555], [1.938, 1.719, 23.582], [3.567, 3.326, 17.976], [3.693, 3.015, 23.221], [8.847, 5.778, 19.889], [7.194, 3.022, 23.225], [1.926, 0.595, 19.811], [5.447, 9.413, 23.641], [3.879, 7.141, 19.53], [10.691, 7.014, 21.624], [5.535, 4.448, 18.182], [10.669, 3.526, 18.113], [5.208, 8.845, 16.192], [7.228, 7.247, 19.502], [4.891, 9.55, 14.391], [7.197, 9.742, 21.828], [8.95, 9.42, 23.639], [0.407, 7.384, 16.383], [3.697, 4.486, 21.829], [3.948, 5.758, 18.108], [5.393, 9.678, 18.187], [10.694, 9.741, 21.818], [5.376, 0.538, 19.948], [3.692, 1.765, 21.634], [0.988, 9.258, 15.992], [5.447, 0.356, 22.119], [10.697, 8.268, 23.207], [1.945, 0.353, 22.107], [10.686, 1.768, 21.628], [1.994, 6.144, 16.64], [3.447, 8.787, 18.385], [4.954, 1.016, 14.972], [8.945, 1.726, 23.591], [5.447, 5.604, 22.118], [9.33, 3.716, 15.942], [3.698, 8.267, 23.212], [7.207, 7.02, 21.633], [3.701, 7.013, 21.629], [3.699, 9.738, 21.821], [5.441, 4.165, 23.649], [8.954, 6.882, 16.349], [3.805, 0.803, 17.766], [1.947, 6.972, 23.577], [1.994, 3.217, 19.844], [2.002, 4.795, 18.219], [10.854, 1.971, 19.503], [8.957, 6.976, 23.59], [7.196, 4.492, 21.836], [8.986, 1.171, 19.91], [8.945, 0.36, 22.113], [1.946, 5.599, 22.111], [3.751, 2.178, 16.222], [5.44, 1.722, 23.595], [0.378, 1.053, 17.678], [5.452, 6.972, 23.588], [8.946, 4.17, 23.646], [10.696, 4.486, 21.825], [5.423, 3.081, 19.664], [7.202, 8.27, 23.217], [10.692, 3.016, 23.217], [1.948, 9.413, 23.632], [0.789, 8.509, 18.346], [8.78, 8.059, 12.621], [7.08, 1.894, 15.716], [0.44, 2.504, 16.156], [6.66, 0.807, 17.705], [5.549, 5.823, 20.002], [1.176, 10.298, 14.178], [8.884, 4.891, 17.528], [1.897, 10.064, 17.644], [9.631, 10.052, 14.097], [2.945, 7.32, 11.602], [0.744, 6.894, 14.525], [2.128, 4.089, 13.313], [6.984, 5.93, 17.751], [5.2, 8.267, 12.684], [5.603, 5.854, 13.066], [5.498, 8.362, 19.785], [2.088, 3.63, 16.023], [2.219, 5.579, 14.662], [6.544, 6.136, 14.949], [1.98, 6.11, 19.874], [7.107, 1.794, 19.415]]}, "run_times": ["melt and quench of 2 cells with the learned potential PET-MAD, 64 runs (166 atoms): 2,293 to 5,320 s each on 4 vCPUs (AMD EPYC, Intel Xeon).", "r²SCAN relaxation, 128 runs (166 atoms): 128 to 1,080 s each on 16 vCPUs (AMD EPYC, Intel Xeon).", "HSE06 single point, 4 runs (166 atoms): 468 to 737 s each on 16 vCPUs (AMD EPYC, Intel Xeon)."]}